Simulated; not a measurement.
{"defect": "Sn in place of Ga", "place": "3.5 Å into the amorphous InGaZnO₄ from interface 1, amorphous InGaZnO₄ under amorphous SiO₂", "stack": "amorphous SiO₂ on amorphous InGaZnO₄ (model 2)", "series": ["Sn on the Ga site of amorphous InGaZnO₄ in a stack of amorphous SiO₂ on amorphous InGaZnO₄ (model 2), by its depth at interface 1, amorphous InGaZnO₄ under amorphous SiO₂"], "model": "The clean cell has 245 atoms and is 11.0 × 11.0 Å in the plane. It repeats 14 Å of amorphous InGaZnO₄ and 13 Å of amorphous SiO₂, with no vacuum. The periodic stack has 14 Å of amorphous InGaZnO₄ and 13 Å of amorphous SiO₂, with two abrupt interfaces and no hydrogen. Both glasses were melted and quenched together, with walls to keep their cations from mixing, on the learned potential NEP89, and then annealed on the learned potential PET-MAD, while a restraint kept the layers from polarising along the normal. This one was chosen from 8 that r²SCAN relaxed, by their energies, gaps, built-in fields and odd coordinations. r²SCAN aged it by keeping whichever of 280 local disturbances lowered it, and relaxed its atoms and its period at a fixed area. It is one model of many possible local structures.", "method": "Plane-wave PAW DFT in our DFT code, with waves that fade out about a cutoff of 510 eV and end at 561, the one k-point (¼, ¼, ¼) and 0.01 eV of Gaussian smearing. The meta-GGA r²SCAN and the screened hybrid HSE06 each relaxed all the atoms, at a fixed lattice. The learned potential PET-MAD, which knows no charge, relaxed 42 starts near this site and proposed 12 forms. Rough neutral single points, and then the relaxed states' orbitals, suggested which charges could be stable with the Fermi level between about -0.3 and 2.9 eV on HSE06's scale below. No charge past ±4 was tried, nor past ±2 in a cell that differs from the clean one only by an O atom or an added H. r²SCAN relaxed the likeliest forms, and some that were built by rule, with the charge +1 or 0. In each charge that it held, it also relaxed any new form among the lowest two that another learned potential found from those forms and 32 or more distortions. That search had two rounds, whose starts and forms are counted together, repeats included. The second had more and other distortions, and handed up to twice as many forms to r²SCAN. HSE06 relaxed the lowest of them and further starts, with the charge +1 or 0. Each charge's lowest state was then solved again, in every functional, with a free spin and a search for lower electronic states. A charge counts only if it stays at the defect. Its periodic images are removed by this study's own solution of Komsa and Pasquarello's model, with a Gaussian charge and a fitted dipole between layers of calculated permittivity, lined up at the far atoms. As a check, HSE06 relaxed each state again in a cell of twice the area, without that search. A layer's band edges are calculated apart, in the same functional on a k-mesh, and lined up by the potential at its inner atoms. They are the bulk material's, and lack a thin layer's confinement, though a monolayer's are those of the lone sheet. A crystal's have r²SCAN's shift from spin–orbit coupling, which nothing else has, and a glass's lie in the tails of its bands. No energy has vibrations or temperature.", "known_errors": "Against 10 measured levels of dangling bonds at Si and SiC under SiO₂, HSE06 was 0.58 eV off on average (28% of the gap). That failed our check, as it did no better between like cases than predicting no change. On Si its +1/0 levels were on average 0.31 eV too low (28%), and its 0/−1 levels 0.13 eV too high (12%). On SiC those of a C adatom over a second-layer C, which may not be the measured centre, were 2.01 eV too high (62%). Against 46 measured levels of main-group defects in bulk crystals, placed in the middle of such stacks' channels, HSE06 gave a value for 43, and was 0.13 eV off on average (7% of the gap). That missed our marks, but beat predicting no change between like cases. Against 24 measured levels of transition metals placed likewise, HSE06 was 0.18 eV off on average (13% of the gap). That passed our check. Against 9 measured levels in insulators, which are less surely assigned, HSE06 gave a value for 7, and was 0.54 eV off on average (8% of the insulator's calculated gap), mostly too low. That missed our marks, but beat predicting no change between like cases. Against 36 measured valence offsets at insulators, HSE06 was 0.73 eV off on average (36% of their size), mostly too low. That missed our marks, but beat predicting no change between like cases. HSE06's isotropic hyperfine couplings were a median of 22% from 9 measured ones. That missed our marks, but beat predicting no change between like cases. This stack's HSE06 barrier for holes from amorphous InGaZnO₄ into amorphous SiO₂, as a mean over its interfaces, is 0.48 eV (30%) under one laboratory's measurement. A 4×4 k-mesh moved r²SCAN's formation energies of seven defects by up to 0.03 eV (about 1%) in a stack on Si that is 12 Å wide, and a Si vacancy's by 0.18 eV (about 5%) in one of 11 Å. The search for forms had one round unless the method says two, and it can miss a lower one, above all in a glass. After one round, a harder search put some charge over 0.1 eV lower in r²SCAN in 18 of 70 random defects, by 0.55 eV on average (19% of those formation energies) and up to 1.3. After two, a third round did so in 8 of 50 others, by 0.47 eV on average (23% of those formation energies) and up to 1.0. A state with fewer than two unpaired electrons had our DFT code's light search for lower electronic states, and its standard one lowered none of 180 such states. In 139 defects, VASP's r²SCAN levels on the same structures differed by 0.02 eV on average (0.8% of the first layer's HSE06 gap).", "notes": ["In charge +1 the atoms ended in different forms in HSE06 and r²SCAN, so part of their difference is one of structure.", "None of the other charges that were tried gave HSE06 a deep level in that range. This cell can't show a shallow level."], "conventions": "Edges, levels and orbitals count from each functional's own valence edge of amorphous InGaZnO₄, where that layer comes nearest to the defect. A formation energy has the Fermi level there, and exchanges atoms with grey Sn and α-Ga. A solid element has its r²SCAN structure, a dense k-mesh, and no spin unless it's Cr, Mn, Fe, Co or Ni. A hybrid's energy for a metal is a doubtful zero, as the program often warned there of an unstable state, and its search lowered Co and Ni by 0.1 to 0.3 eV an atom. Atoms keep their numbers in the clean stack. The near atoms' places count from the defect's centre, with z across the layers. Each is at its periodic image nearest that, so a bond may cross the cell's edge. An IAO charge is an atom's charge in our DFT code's intrinsic atomic orbitals.", "the_site_in_the_clean_stack_in_HSE06": {"atoms": [{"atom": "Ga20", "bonds_angstrom": ["O 1.815", "O 1.829", "O 1.829", "O 1.867"], "bond_angles_degrees": [98.9, 105.7, 106.2, 109.2, 118.2, 118.9], "iao_charge": 1.05}]}, "band_edges_eV": {"HSE06": {"amorphous InGaZnO₄": {"valence": 0.0, "conduction": 2.62}, "amorphous SiO₂": {"valence": -1.46, "conduction": 6.02}}, "HISS": {"amorphous InGaZnO₄": {"valence": 0.0, "conduction": 3.55}, "amorphous SiO₂": {"valence": -1.62, "conduction": 6.92}}, "TASK": {"amorphous InGaZnO₄": {"valence": 0.0, "conduction": 2.47}, "amorphous SiO₂": {"valence": -1.69, "conduction": 6.8}}, "r²SCAN": {"amorphous InGaZnO₄": {"valence": 0.0, "conduction": 1.51}, "amorphous SiO₂": {"valence": -1.44, "conduction": 4.92}}}, "lowest held charges as the Fermi level rises through the gap of amorphous InGaZnO₄": {"HSE06": ["+1"], "HISS": ["+1"], "TASK": ["+1"], "r²SCAN": ["+1"]}, "charge_states": [{"charge": "+1", "formation_energy_eV": {"HSE06": -0.58, "HISS": -1.04, "r²SCAN": 0.17}, "in_HSE06": {"net_spin_moment_mu_B": 0, "atoms": [{"atom": "Sn246", "bonds_angstrom": {"O111": 1.958, "O75": 1.965, "O221": 1.981, "O131": 1.992, "O86": 2.139}, "iao_charge": 1.74}, {"atom": "Ga12", "bonds_angstrom": {"O122": 1.806, "O77": 1.811, "O127": 1.845, "O80": 1.865}, "bond_angles_degrees": [85.5, 106.8, 108.7, 109.1, 112.6, 129.3], "iao_charge": 1.05, "iao_charge_in_the_clean_stack": 1.05}, {"atom": "O86", "bonds_angstrom": {"Ga5": 1.882, "Zn56": 2.124, "Sn246": 2.139, "Zn59": 2.199}, "bond_angles_degrees": [91.2, 94.7, 95.4, 98.1, 114.3, 146.3], "iao_charge": -1.0, "iao_charge_in_the_clean_stack": -0.96}, {"atom": "In24", "bonds_angstrom": {"O76": 2.042, "O181": 2.114, "O79": 2.151, "O99": 2.205, "O122": 2.241}, "iao_charge": 1.24, "iao_charge_in_the_clean_stack": 1.24}, {"atom": "O77", "bonds_angstrom": {"Ga12": 1.811, "Ga11": 1.904, "Zn59": 2.119}, "bond_angles_degrees": [101.0, 101.1, 124.2], "iao_charge": -0.91, "iao_charge_in_the_clean_stack": -0.82}, {"atom": "In25", "bonds_angstrom": {"O73": 2.077, "O239": 2.16, "O119": 2.165, "O109": 2.246, "O115": 2.264}, "iao_charge": 1.24, "iao_charge_in_the_clean_stack": 1.23}, {"atom": "O110", "bonds_angstrom": {"Ga1": 1.886, "Ga11": 1.967, "Ga4": 1.974}, "bond_angles_degrees": [117.1, 117.7, 118.3], "iao_charge": -0.77, "iao_charge_in_the_clean_stack": -0.76}], "new_bonds_angstrom": {"In29–O98": 2.44, "Zn59–O77": 2.12, "O75–Sn246": 1.97, "O86–Sn246": 2.14, "O111–Sn246": 1.96, "O131–Sn246": 1.99, "O221–Sn246": 1.98}, "broken_bonds_angstrom": {"Ga12–O86": 3.01, "In24–O77": 3.3, "In25–O110": 2.72}, "largest_move_of_a_host_atom_angstrom": {"within 5 Å": 0.94, "beyond": 0.28}, "included_correction_for_periodic_images_eV": 0.03, "near_atoms_angstrom": {"Sn246": [0.0, 0.0, 0.0], "O111": [1.15, -0.68, -1.44], "O75": [-1.55, -1.11, -0.46], "O221": [0.4, -1.06, 1.62], "O131": [0.84, 1.72, 0.54], "O86": [-1.55, 1.44, -0.28], "Ga5": [-2.86, 0.17, -0.75], "Zn56": [-0.75, 2.67, 1.26], "Zn59": [-0.61, 2.44, -1.99], "Ga7": [0.45, -0.7, -3.17], "O71": [-0.58, 0.81, -3.14], "Ga6": [2.54, 1.71, 1.26], "Zn48": [2.89, 0.29, -1.62], "O126": [3.34, 0.42, 0.34], "In36": [0.59, 0.03, 3.39], "Zn52": [-1.78, -2.95, -0.38], "O233": [-1.0, 1.38, 3.09], "O77": [-1.0, 4.03, -0.64], "O181": [-2.94, -3.44, 1.19], "O119": [0.75, 3.88, -2.54], "O76": [-0.61, 4.3, 2.18], "O99": [-0.09, -4.08, 2.92], "O109": [-1.84, 3.09, -3.52], "Ga12": [-2.81, 4.14, -0.75], "O127": [-4.01, 2.91, -1.41], "Ga11": [0.19, 5.37, -1.29], "Ga4": [0.66, -3.75, -4.04], "O110": [-0.56, -4.83, -2.92], "In24": [-1.8, -5.06, 1.92], "Ga1": [-2.39, -4.36, -2.92], "In25": [-0.07, 4.04, -4.54], "O115": [1.16, 2.39, -5.47], "O122": [-3.43, 5.02, 0.7], "O80": [-3.26, 5.17, -2.24], "O79": [-3.25, 5.39, 3.41], "O239": [1.38, -5.42, -4.96], "O73": [-1.31, 4.5, -6.15]}}, "change of HSE06's formation energy in a cell of twice the area, eV": 0.04, "higher_forms_without_the_electronic_search": {"HSE06": [{"eV_higher": 0.06, "net_spin_moment_mu_B": 0, "new_bonds_angstrom": {"In32–O222": 2.29, "O75–Sn246": 1.99, "O111–Sn246": 1.92, "O126–Sn246": 2.28, "O131–Sn246": 1.98, "O221–Sn246": 1.95}, "broken_bonds_angstrom": {"In32–O234": 2.9}}], "r²SCAN": [{"eV_higher": 0.47, "net_spin_moment_mu_B": 0, "new_bonds_angstrom": {"O75–Sn246": 1.97, "O111–Sn246": 1.94, "O131–Sn246": 2.08, "O212–Sn246": 2.22, "O221–Sn246": 1.95}, "broken_bonds_angstrom": {"Ga11–O212": 3.02, "Ga15–O191": 2.57}}]}}], "charges_tried_and_not_held": {"HSE06": {"0": "an electron lay in the stack's own empty states, wholly or in part"}, "r²SCAN": {"0": "an electron lay in the stack's own empty states, wholly or in part"}}, "agreement_of_the_functionals": {"formation_energies_of_one_sign": "0 of 1"}, "run_times": ["r²SCAN relaxation in our DFT code, 10 runs (245 atoms): 64 to 439 s each on 16 vCPUs (AMD EPYC, Intel Xeon).", "search of the defect's forms with the learned potential PET-MAD, 2 runs (245 atoms): 240 to 365 s each on 16 vCPUs (AMD EPYC).", "r²SCAN single point with a search for lower states in our DFT code, 2 runs (245 atoms): 119 to 251 s each on 16 vCPUs (AMD EPYC).", "r²SCAN rough single points on the proposed forms in our DFT code, 4 runs (245 atoms): 52 to 186 s each on 16 vCPUs (AMD EPYC, Intel Xeon).", "relaxations with a learned potential, and not DFT, 2 runs (245 atoms): 10 to 11 s each on one shared H100.", "HSE06 relaxation in our DFT code, 3 runs (245 atoms): 404 to 509 s each on 16 vCPUs (AMD EPYC).", "HSE06 single point with a search for lower states in our DFT code (245 atoms): 36 s on one H200.", "HSE06 relaxation in our DFT code (245 atoms): 480 s on 32 vCPUs (AMD EPYC).", "HSE06 single point with a search for lower states in our DFT code (245 atoms): 1,163 s on 32 vCPUs (AMD EPYC 9755).", "HISS single point with a search for lower states in our DFT code (245 atoms): 633 s on 32 vCPUs (AMD EPYC).", "HISS single point with a search for lower states in our DFT code (245 atoms): 61 s on one H200.", "TASK single point with a search for lower states in our DFT code, 2 runs (245 atoms): 170 to 220 s each on 16 vCPUs (AMD EPYC).", "HSE06 relaxation in our DFT code (490 atoms): 28 s on one H200.", "HSE06 relaxation in our DFT code (490 atoms): 53 s on one H100."]}